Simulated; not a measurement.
{"formula": "YAsO3", "space_group": "R-3", "property": "relaxed structure and formation energy", "method": {"name": "r²SCAN+rVV10", "program": "dft", "known_error": "On layered crystals in our tests, it missed measured formation enthalpies by 0.08 eV per atom and volumes by 1.9% on average. Its competing phases and elements may have used any of our builds. Put on one zero, their energies agreed within 0.13 meV per atom in nine of ten, but about one magnetic run in fifty ended in another state."}, "notes": ["The hull is built from a list of measured and predicted phases of these elements, in the same method. Most of those were relaxed by a learned potential and then loosely by DFT, which in a few left the potential's cell as it was.", "In our tests the cohesive energies of 22 transition metals missed by 0.4 eV per atom on average, and a compound carries its elements' errors in proportion.", "The gap in r²SCAN+rVV10 is typically 20 to 30% too narrow, by our tests."], "values": {"formation_energy_eV_per_atom": -2.56, "energy_above_hull_meV_per_atom": 156, "cohesive_energy_eV_per_atom": 5.75, "band_gap_eV": 4.68, "gap_is_direct": false, "least_direct_gap_eV": 4.74, "density_g_per_cm3": 4.21, "volume_Å3_per_atom": 16.73, "magnetic_order": "none", "dimensions_of_bonding": 2, "is_polar": false, "nearest_neighbours_Å": {"As–O": 1.79, "Y–O": 2.16}, "neighbours": {"Y": "6 O (3 at 2.16 and 3 at 2.41 Å)", "As": "3 O at 1.79 Å [AsO₃ trigonal pyramid]", "O": "1 As at 1.79 Å and 2 Y at 2.16 and 2.41 Å"}, "shortest_distances_of_other_pairs_Å": {"Y–Y": 3.63}, "lowest_mixture_of_other_formulas": [{"formula": "YAsO4", "space_group": "I4_1/a", "share_of_atoms": 0.72, "formation_energy_eV_per_atom": -2.684, "structure_is_by_analogy": true}, {"formula": "Y2O3", "space_group": "Ia-3", "share_of_atoms": 0.2, "formation_energy_eV_per_atom": -3.922, "structure_is_from": "the Materials Project"}, {"formula": "As", "share_of_atoms": 0.08}], "energy_above_that_mixture_meV_per_atom": 156}, "structure": {"cell": {"a": 6, "c": 16.098}, "sites": [["Y", "6c", 0, 0, 0.133], ["As", "6c", 0, 0, 0.3139], ["O", "18f", 0.0506, 0.4972, 0.4154]], "relaxed_in": "r²SCAN+rVV10", "before_relaxation": {"source": "a calculated one from the Alexandria database", "space_group": "R-3", "cell": {"a": 6.063, "c": 18.849}, "sites": [["Y", "6c", 0, 0, 0.1371], ["As", "6c", 0, 0, 0.2932], ["O", "18f", 0.0491, 0.4925, 0.427]]}}, "notes_on_the_results": {"notes": ["DFT reaches this structure both by itself and after a learned potential has taken the relaxation's first steps. No distortion of lower symmetry was looked for, except any that an order of spins or orbitals brings, so the crystal may be unstable against one.", "Through its 6 O, Y shares a face with 1 As, edges with 3 Y, and corners with 3 As. Through its 3 O, As shares a face with 1 Y, and corners with 3 Y.", "The strongest bonds, judged by their lengths, form layers, and the shortest contact between those is As–O at 3.28 Å.", "The formation energy is relative to hcp Y (ferromagnetic in r²SCAN+rVV10, unlike the real metal; the moments lower that metal by about 40 meV per Y atom), grey As and O₂ molecules.", "Another structure of this formula, one built by analogy with a form of LaAsO₃, in space group P2_1/m, lies 82 meV per atom below the crystal. That structure has a formation energy of −2.642 eV per atom and 12.4 Å³ per atom, and is listed with 10 atoms in its primitive cell. On its own mesh of k-points, that structure's gap is 3.1 eV in r²SCAN+rVV10.", "No moments survive from a start with parallel spins.", "The band gap is indirect, from a point near k = (0.43, −0.19, 0.19) to a point near k = (0.37, 0.11, 1.08). The least direct gap lies at the zone-boundary point k = (0, 0, 1.5). Here k is in the reciprocal axes of the conventional cell."]}, "run_times": {"relaxation_and_ground_state": ["The learned potential PET-MAD, first guess at the structure, which DFT may not use (10 atoms): 10 s on 4 vCPUs (AMD EPYC).", "r²SCAN+rVV10 single point, 2 runs (10 atoms, 4×4×4 k-mesh, spin-polarised): 8 to 9 s each on 4 vCPUs (AMD EPYC).", "r²SCAN+rVV10 relaxation, 4 runs (10 atoms): from 7 s (4×4×4 k-mesh, 2 steps) to 16 s (50 k-points, 9 steps) on 4 vCPUs (AMD EPYC), summing to 50 s.", "r²SCAN+rVV10 relaxation (10 atoms, 245 k-points, 2 steps): 8 s on 16 vCPUs (AMD EPYC).", "r²SCAN+rVV10 single point with band energies (10 atoms, 4×4×4 k-mesh, bands at 82 k-points): 7 s on 16 vCPUs (AMD EPYC).", "r²SCAN+rVV10 single point with band energies, 2 runs (10 atoms, 4×4×4 k-mesh): 8 s (bands at 22 k-points) and 13 s (bands at 63 k-points) on 4 vCPUs (AMD EPYC).", "Together these used 11 vCPU-minutes."]}}